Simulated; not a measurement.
{"formula": "Cr2Pd9Sb", "space_group": "P4/mmm", "property": "orbital make-up of the electronic states", "method": {"name": "r²SCAN, with Löwdin's projections of the states", "program": "our DFT code", "known_error": "In our tests on 61 crystals, our DFT code and VASP agreed within 0.05 eV on a centre and 1 point on a share nine times in ten, but another choice of orbitals often changes a share by 10 to 60% of itself, and typically moves a centre by 0.1 eV, or by 0.3 for an early metal's d and 0.7 for a metal's p."}, "notes": ["Our DFT code projects the states on free atoms' orbitals, made orthogonal by Löwdin's method, and our own script averages over energy, so counts and shares are approximate.", "A shell's centre is the mean energy of the middle 80% of its filled states, over all its element's atoms, and its marks are the means around their 10% and 90% points. Its count includes its share of the bonds, so a formally empty shell has one too.", "Energies are from the Fermi level, and states are counted down to −12 eV, or −17 for Cr 3d, Sb 5s and Sb 5p. A shell may have gaps between its marks, so its centre is a mean and needn't be a level. Weight in a distant band can pull a mark far out, and the centre too.", "Densities of states are of both spins, and are converged to about 5%, except beside narrow peaks and in dips. Those at the Fermi level are averaged over about 0.1 eV, so beside a steep edge they take in its tail.", "The rest of the states lies in shells that aren't named, such as most elements' outer s, or in no orbital, as between the atoms. Most metals' empty p shells aren't projected on, so their neighbours' counts and shares take in part of that weight.", "These states are calculated without spin–orbit coupling, which would split Sb 5p.", "The remaining notes are on the crystal's structure and ground state.", "r²SCAN puts the magnetic metals Cr, Fe and Co too low in energy beside many of their compounds, so one that has been made can seem unstable, most of all where that element is among its competing phases.", "r²SCAN can give a metal moments that are too large, or that the real one lacks, and can choose the wrong order."], "values": {"filled_shells": {"Cr 3d": {"electrons_per_atom": 4.8, "centre_eV": -1.79, "lower_mark_eV": -4.2, "upper_mark_eV": -0.3}, "Pd 4d": {"electrons_per_atom": 9.3, "centre_eV": -2.82, "lower_mark_eV": -4.7, "upper_mark_eV": -0.8}, "Sb 5s": {"electrons_per_atom": 1.6, "centre_eV": -9.98, "lower_mark_eV": -11.6, "upper_mark_eV": -1.7}, "Sb 5p": {"electrons_per_atom": 3.0, "centre_eV": -4.98, "lower_mark_eV": -6.6, "upper_mark_eV": -1.4}}, "states_at_the_fermi_level_per_eV_per_atom": 0.94, "mean_states_per_eV_per_atom_in_ranges_from_the_fermi_level": {"−1.5 to 0 eV": 1.26, "−0.3 to 0 eV": 1.15, "0 to 0.3 eV": 0.62, "0 to 1.5 eV": 0.43}, "shares_at_the_fermi_level_percent": {"Pd 4d": 63, "Cr 3d": 25, "Sb 5p": 4, "the rest": 7}, "states_at_the_fermi_level_per_eV_per_atom_of_its_element": {"Cr 3d": 1.43, "Pd 4d": 0.79, "Sb 5s": 0.053, "Sb 5p": 0.46}}, "structure": {"cell": {"a": 3.957, "c": 11.693}, "sites": [["Cr", "2g", 0, 0, 0.3394], ["Pd", "1c", 0.5, 0.5, 0], ["Pd", "2e", 0, 0.5, 0.5], ["Pd", "2h", 0.5, 0.5, 0.3357], ["Pd", "4i", 0, 0.5, 0.1719], ["Sb", "1a", 0, 0, 0]], "relaxed_in": "r²SCAN", "starting_structure": "a calculated one from the Alexandria database"}, "ground_state": {"method": "r²SCAN", "program": "our DFT code", "energy_above_hull_meV_per_atom": 19, "magnetic_order": "antiferromagnetic"}, "notes_on_the_results": {"notes": ["Within 1.5 eV of the Fermi level the density of states, per eV and atom and averaged over about 0.1 eV, is highest (1.70) at the lower end of that range. Within 1.5 eV of the Fermi level it is lowest (0.27) at +1.00 eV."]}, "run_times": {"this_property": ["Our DFT code, r²SCAN single point with density of states (24 atoms, 7×7×7 k-mesh, 12×12×12 k-mesh for the density of states, spin-polarised): 4.0 min on 16 vCPUs (AMD EPYC)."]}}